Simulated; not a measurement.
{"formula": "Y7Te2", "space_group": "Pnma", "property": "Bader charges", "method": {"name": "r²SCAN+rVV10, with Bader's analysis of an all-electron density by linearised augmented plane waves (LAPW), on the structure that was relaxed by PAW", "program": "The DFT code, after a first analysis in the DFT code", "known_error": "LAPW is used since a first analysis by PAW showed a very flat density between the atoms. There a small change of the density can create, remove or multiply the electrons outside the atoms, and the DFT code warns that even a small error or strain can change an atom's charge by over 1 e. We give no figure for LAPW's own error, and these values are for one functional, one volume and one k-mesh, and for its default basis. A larger basis can still change or remove a faint maximum."}, "notes": ["Sites are numbered by element in the order of the structure's list, and are given only where an element's atoms differ by 0.05 e or more.", "A range is over the atoms of one site, which the magnetic order or its distortion makes unlike.", "A Bader charge is not an oxidation state: in a salt it's usually smaller, and in an alloy it also counts how the atoms share the space.", "Our own script averages the atoms' charges, and gives any maximum of the density on a bond between two like atoms of a non-metal or metalloid to those atoms.", "Electrons between the atoms, as in an electride, count as an atom's unless the density has a maximum there.", "The values leave out spin–orbit coupling.", "The remaining notes are on the crystal's structure and ground state.", "r²SCAN+rVV10 can give a metal moments that are too large, or that the real one lacks, and can choose the wrong order."], "caution": "The crystal's structure or ground state is in some doubt; see the notes after the results.", "structure": {"cell": {"a": 23.055, "b": 3.957, "c": 12.231}, "sites": [["Y", "4c", 0.0251, 0.25, 0.1118], ["Y", "4c", 0.0992, 0.25, 0.8513], ["Y", "4c", 0.1712, 0.25, 0.507], ["Y", "4c", 0.2789, 0.25, 0.2333], ["Y", "4c", 0.3458, 0.25, 0.566], ["Y", "4c", 0.4291, 0.25, 0.1371], ["Y", "4c", 0.4475, 0.25, 0.8582], ["Te", "4c", 0.1433, 0.25, 0.2576], ["Te", "4c", 0.2313, 0.25, 0.9353]], "relaxed_in": "r²SCAN+rVV10", "starting_structure": "a calculated one from the Materials Project"}, "values": {"mean_charges_e": {"Y": 0.49, "Te": -1.66}, "charges_of_unlike_sites_e": {"Y1": 0.48, "Y2": {"from": 0.08, "to": 0.13}, "Y3": {"from": 0.6, "to": 0.71}, "Y4": {"from": 0.97, "to": 1.06}, "Y5": {"from": 1.09, "to": 1.15}, "Y6": -0.52, "Y7": {"from": 0.55, "to": 0.63}}, "mean_basin_volumes_Å3": {"Y": 28.5, "Te": 38.9}, "electrons_outside_the_atoms_per_formula_unit": 0.15}, "ground_state": {"method": "r²SCAN+rVV10", "program": "dft", "energy_above_hull_meV_per_atom": 51, "magnetic_order": "ferrimagnetic", "kind_of_order_is_decided_in_this_method": false}, "notes_on_the_results": {"notes": ["The density has maxima away from the nuclei, whose 0.15 electrons per formula unit belong to no atom.", "Those maxima are faint: on the way to a nearby nucleus the density falls by at most 0.075%. The charges of a formula unit's atoms add up to the electrons outside the atoms, and so depend on them too.", "A run by PAW on the same build, with a cutoff of 700 eV, has 0.15 electrons per formula unit outside the atoms, and the same charges within 0.03 e.", "The LAPW run was spin-polarised, and its cell of 36 atoms ended with an absolute magnetisation of 14.15 μB, for the first analysis's 14.11.", "The remaining notes are on the crystal's structure and ground state.", "The magnetic order is undecided, since the lowest states are too close to rank with confidence.", "In its magnetic order, a distortion shifts atoms by up to 0.03 Å, which is averaged out in the structure that is given."]}, "run_times": {"this_property": ["r²SCAN+rVV10 single point with Bader charges (36 atoms, 96 k-points, spin-polarised): 9.5 min on 16 vCPUs (AMD EPYC).", "r²SCAN+rVV10 all-electron LAPW single point with Bader charges (36 atoms, 96 k-points, spin-polarised): 48 min on 16 vCPUs (Intel Xeon).", "r²SCAN+rVV10 single point with Bader charges (36 atoms, 96 k-points, spin-polarised, 700 eV cutoff): 6.5 min on 16 vCPUs (Intel Xeon).", "Together these used 17 vCPU-hours."]}}